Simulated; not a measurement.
{"formula": "In3AsSe3", "space_group": "Pmn2_1", "property": "Seebeck coefficient against doping and temperature", "of": {"carriers": "electrons"}, "method": {"name": "Boltzmann equation at a constant relaxation time, on r²SCAN's bands with spin–orbit coupling and without rVV10", "program": "The DFT code and BoltzTraP2 26.3.1", "known_error": "In our tests on 18 doped crystals with gaps under 1 eV in r²SCAN, it missed 76 measured coefficients by 24 μV/K in the median, and nine in ten by under 100. Our checks add no k-points between the lines that a note describes, so a value can occasionally be off by several times what they show, above all where many bands cross near an edge, as in a supercell."}, "notes": ["The undoped values hang on the gap, and the coefficient above all on the assumption that electrons and holes have the same relaxation time. At 300 K they hold only for a perfect crystal, since a real one's defects can outnumber so few carriers.", "Each mass is that of one parabolic band with as many electrons and the same conductivity or Seebeck coefficient. Those are of the electrons alone, and count the undoped crystal's own among them.", "The values without an axis are for grains of all orientations side by side.", "While one sign of carrier conducts, the coefficient depends on how the relaxation time changes with energy, and not on its length. The second set of values has scattering in proportion to the density of states, which in doped crystals missed measurements by more, nearly always falling short, and sometimes had the wrong sign.", "The highest power factor is sought among the dopings of 10¹⁷ to 10²¹ per cm³ that give the coefficient the carriers' own sign, and leave the Fermi level within 0.5 eV of the gap.", "Doping only moves the Fermi level in the static crystal's bands, which is crude at 10²¹ per cm³. Phonon drag and polarons are left out, and whether the crystal can be so doped or so heated isn't calculated."], "caution": "Some of these results are doubtful; see the notes after them.", "structure": {"cell": {"a": 4.159, "b": 16.59, "c": 5.913}, "sites": [["In", "2a", 0, 0.0657, 0], ["In", "2a", 0, 0.3004, 0.0016], ["In", "2a", 0, 0.566, 0.0095], ["As", "2a", 0, 0.433, 0.2455], ["Se", "2a", 0, 0.1826, 0.2727], ["Se", "2a", 0, 0.7041, 0.2231], ["Se", "2a", 0, 0.9282, 0.2207]], "relaxed_in": "r²SCAN+rVV10", "starting_structure": "a calculated one from the Alexandria database"}, "values": {"net_doping_per_cm3": [1e+18, 1e+19, 1e+20, 1e+21], "seebeck_coefficient_microvolt_per_K": {"300 K": [-218, -75, -22, null], "600 K": [-308, -138, -43, null], "900 K": [-269, -185, -67, null]}, "seebeck_coefficient_with_scattering_by_density_of_states_microvolt_per_K": {"300 K": [-168, -38, 0, null], "600 K": [-249, -82, -2, null], "900 K": [-253, -120, -7, null]}, "seebeck_coefficient_by_axis_microvolt_per_K": {"a": {"300 K": [-217, -74, -23, null], "600 K": [-304, -137, -47, null], "900 K": [-209, -183, -75, null]}, "b": {"300 K": [-219, -75, -19, null], "600 K": [-310, -138, -33, null], "900 K": [-319, -183, -52, null]}, "c": {"300 K": [-219, -76, -24, null], "600 K": [-310, -140, -48, null], "900 K": [-302, -188, -72, null]}}, "conductivity_over_relaxation_time_1e18_per_ohm_m_s": {"300 K": [0.23, 2.0, 12, null], "600 K": [0.21, 1.8, 12, null], "900 K": [0.34, 1.7, 11, null]}, "conductivity_over_relaxation_time_by_axis_1e18_per_ohm_m_s": {"a": {"300 K": [0.26, 2.2, 13, null], "600 K": [0.23, 2.1, 13, null], "900 K": [0.41, 1.9, 13, null]}, "b": {"300 K": [0.21, 1.8, 11, null], "600 K": [0.19, 1.7, 10, null], "900 K": [0.29, 1.5, 9.3, null]}, "c": {"300 K": [0.22, 1.9, 12, null], "600 K": [0.2, 1.8, 12, null], "900 K": [0.32, 1.6, 11, null]}}, "undoped_seebeck_coefficient_microvolt_per_K": {"300 K": -706, "600 K": -354, "900 K": -244}, "undoped_seebeck_coefficient_with_scattering_by_density_of_states_microvolt_per_K": {"300 K": -894, "600 K": -435, "900 K": -284}, "undoped_seebeck_coefficient_by_axis_microvolt_per_K": {"a": {"300 K": -472, "600 K": -210, "900 K": -132}, "b": {"300 K": -952, "600 K": -498, "900 K": -352}, "c": {"300 K": -824, "600 K": -431, "900 K": -310}}, "undoped_conductivity_over_relaxation_time_1e18_per_ohm_m_s": {"300 K": 4.7e-05, "600 K": 0.025, "900 K": 0.24}, "undoped_conductivity_over_relaxation_time_by_axis_1e18_per_ohm_m_s": {"a": {"300 K": 6.2e-05, "600 K": 0.032, "900 K": 0.31}, "b": {"300 K": 3.8e-05, "600 K": 0.02, "900 K": 0.2}, "c": {"300 K": 4.2e-05, "600 K": 0.022, "900 K": 0.22}}, "undoped_carriers_of_each_sign_per_cm3": {"300 K": 180000000000000.0, "600 K": 1.1e+17, "900 K": 1.2e+18}, "fermi_level_above_the_conduction_band_bottom_eV": {"300 K": [0.01, 0.13, 0.47, null], "600 K": [-0.05, 0.11, 0.46, null], "900 K": [-0.09, 0.07, 0.44, null]}, "conductivity_mass_in_electron_masses": {"300 K": [0.12, 0.14, 0.24, null], "600 K": [0.14, 0.15, 0.24, null], "900 K": [0.16, 0.17, 0.25, null]}, "seebeck_mass_in_electron_masses": {"300 K": [0.11, 0.12, 0.16, null], "600 K": [0.12, 0.13, 0.16, null], "900 K": [0.13, 0.13, 0.17, null]}, "highest_power_factor_over_relaxation_time_1e10_W_per_m_K2_s": {"300 K": 1.3, "600 K": 3.5, "900 K": 6.2}, "doping_at_that_power_factor_per_cm3": {"300 K": 3e+18, "600 K": 1e+19, "900 K": 2e+19}, "seebeck_coefficient_at_that_power_factor_microvolt_per_K": {"300 K": -131, "600 K": -136, "900 K": -134}, "gap_of_these_bands_eV": 0.55}, "ground_state": {"method": "r²SCAN+rVV10", "program": "dft", "energy_above_hull_meV_per_atom": 18, "magnetic_order": "none"}, "notes_on_the_results": {"notes": ["The undoped crystal's own electrons and holes change the coefficient by 10 μV/K or more up to 10¹⁸ per cm³ at 900 K, and the second set's often at heavier doping and lower temperature too. Those values hang on the gap, and on giving electrons and holes the same relaxation time. r²SCAN usually makes a gap too narrow. HSE06 gives these bands a gap of 1.01 eV.", "The bands have a gap of 0.55 eV, against a gap of 0.55 eV without spin–orbit coupling.", "The sums count the calculated bands' states within 1.2 eV of the band edges, with BoltzTraP2's limit on the Fermi function's argument (fd._FD_XMAX) set to 60. For the second set, our script finds the mean squared velocity at each energy in bins of 0.005 meV, on up to eight randomly shifted k-meshes.", "BoltzTraP2 interpolated the bands from 285 k-points that symmetry leaves distinct, and misses further points near the edges by about 1 meV. The crystal's lattice planes lie up to 16.6 Å apart, so each k-point near a band edge was put on a line of 16 across the zone, at right angles to those planes. As a check, the sums were repeated with lines of half as many, and with a Fourier series that is smoother from one line to the next, each time with other random shifts. That changes the given tables of Seebeck coefficients and conductivities by 1% or less, with a coefficient's size taken as at least 86 μV/K and at most 500.", "A null Seebeck coefficient at one doping is where the Fermi level would lie over 0.5 eV beyond the gap, which wasn't calculated.", "The remaining notes are on the crystal's structure and ground state.", "At its size, the gap in r²SCAN+rVV10 is typically 20 to 40% too narrow, by our tests, and can be under half the real one."]}, "run_times": {"this_property": ["r²SCAN single point, 2 runs (14 atoms): 18 s (24 k-points) and 41 s (100 k-points) on 4 vCPUs (AMD EPYC).", "r²SCAN single point with band energies (14 atoms, 72 k-points, bands at 82 k-points): 26 s on 16 vCPUs (AMD EPYC).", "r²SCAN single point with band energies (14 atoms, 72 k-points, bands at 4 k-points): 35 s on 4 vCPUs (AMD EPYC).", "r²SCAN+SOC single point with band energies, 4 runs (14 atoms, 48 k-points): from 37 s (bands at 9 k-points) to 67 s (bands at 50 k-points) on 16 vCPUs (AMD EPYC), summing to 3.3 min.", "r²SCAN+SOC single point with band energies, 2 runs (14 atoms, 48 k-points, bands at 102 k-points): 3.7 to 4.8 min each on 16 vCPUs (Intel Xeon).", "BoltzTraP2, band interpolation and Boltzmann transport, 3 runs (14 atoms, 18 bands): from 21 s (169 irreducible k-points) to 24 s (285 irreducible k-points) on 4 vCPUs (Intel Xeon), summing to 69 s.", "Together these used 3.4 vCPU-hours."]}}